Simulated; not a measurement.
{"formula": "AgPt(PO4)2", "space_group": "P-1", "property": "orbital make-up of the electronic states", "method": {"name": "r²SCAN, with Löwdin's projections of the states", "program": "our DFT code", "known_error": "In our tests on 61 crystals, our DFT code and VASP agreed within 0.05 eV on a centre and 1 point on a share nine times in ten, but another choice of orbitals often changes a share by 10 to 60% of itself, and typically moves a centre by 0.1 eV, or by 0.3 for an early metal's d and 0.7 for a metal's p."}, "notes": ["Our DFT code projects the states on free atoms' orbitals, made orthogonal by Löwdin's method, and our own script averages over energy, so counts and shares are approximate.", "A shell's centre is the mean energy of the middle 80% of its filled states, over all its element's atoms, and its marks are the means around their 10% and 90% points. Its count includes its share of the bonds, so a formally empty shell has one too.", "What a shell has below the lowest energy that is counted, as in the 2s bands of N, O and F, is left out, so its count can be short.", "Energies are from the Fermi level, and states are counted down to −12 eV. A shell may have gaps between its marks, so its centre is a mean and needn't be a level. Weight in a distant band can pull a mark far out, and the centre too.", "Densities of states are of both spins, and are converged to about 5%, except beside narrow peaks and in dips. Those at the Fermi level are averaged over about 0.1 eV, so beside a steep edge they take in its tail.", "The rest of the states lies in shells that aren't named, such as most elements' outer s, or in no orbital, as between the atoms. Most metals' empty p shells aren't projected on, so their neighbours' counts and shares take in part of that weight.", "These states are calculated without spin–orbit coupling, which would split Pt 5d.", "The remaining notes are on the crystal's structure and ground state.", "Without a U, r²SCAN can turn an insulating oxide or halide with moments into a metal.", "r²SCAN can give a metal moments that are too large, or that the real one lacks, and can choose the wrong order."], "structure": {"cell": {"a": 4.713, "b": 4.726, "c": 8.171, "alpha": 82.71, "beta": 83.36, "gamma": 60.84}, "sites": [["Ag", "1a", 0, 0, 0], ["Pt", "1h", 0.5, 0.5, 0.5], ["P", "2i", 0.1908, 0.1983, 0.2935], ["O", "2i", 0.1309, 0.5119, 0.6471], ["O", "2i", 0.1968, 0.872, 0.3575], ["O", "2i", 0.2187, 0.2175, 0.1054], ["O", "2i", 0.4864, 0.2103, 0.35]], "relaxed_in": "r²SCAN", "starting_structure": "a calculated one from the Alexandria database"}, "values": {"filled_shells": {"Ag 4d": {"electrons_per_atom": 9.6, "centre_eV": -2.34, "lower_mark_eV": -4.1, "upper_mark_eV": -1.2}, "Pt 5d": {"electrons_per_atom": 7.5, "centre_eV": -4.05, "lower_mark_eV": -8.2, "upper_mark_eV": -0.6}, "P 3p": {"electrons_per_atom": 1.0, "centre_eV": -5.71, "lower_mark_eV": -8.1, "upper_mark_eV": -2.4}, "O 2p": {"electrons_per_atom": 4.9, "centre_eV": -3.65, "lower_mark_eV": -7.6, "upper_mark_eV": -0.9}}, "states_at_the_fermi_level_per_eV_per_atom": 0.27, "mean_states_per_eV_per_atom_in_ranges_from_the_fermi_level": {"−1.5 to 0 eV": 0.59, "−0.3 to 0 eV": 0.42, "0 to 0.3 eV": 0.28, "0 to 1.5 eV": 0.055}, "shares_at_the_fermi_level_percent": {"O 2p": 57, "Ag 4d": 18, "Pt 5d": 17, "P 3p": 1, "the rest": 7}, "states_at_the_fermi_level_per_eV_per_atom_of_its_element": {"Ag 4d": 0.6, "Pt 5d": 0.56, "P 3p": 0.01, "O 2p": 0.23}}, "ground_state": {"method": "r²SCAN", "program": "our DFT code", "energy_above_hull_meV_per_atom": 64, "magnetic_order": "ferromagnetic"}, "notes_on_the_results": {"notes": ["Within 1.5 eV of the Fermi level the density of states, per eV and atom and averaged over about 0.1 eV, is highest (0.73) at −0.45 eV. Within 1.5 eV of the Fermi level it is lowest (0.000) at +1.45 eV.", "The remaining notes are on the crystal's structure and ground state.", "The crystal's relaxation began in space group R-3 with 12 atoms in the primitive cell, and didn't keep that symmetry.", "The ground state's Fermi level lies about 0.3 eV below a gap of about 2.4 eV, with 1 hole between them for every 12 atoms.", "Spin–orbit coupling takes the ground state's density of states at the Fermi level from 0.27 to 0.34 per eV per atom."]}, "run_times": {"this_property": ["Our DFT code, r²SCAN single point with density of states (12 atoms, 405 k-points, 2,048-point k-mesh for the density of states, spin-polarised): 2.2 min on 16 vCPUs (AMD EPYC)."]}}